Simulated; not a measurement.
{"step": "CHNH2* → CHNH* + H*", "face": "W(110)", "about": "Part of a network of reactions for the thermal atomic layer deposition of W on itself. The slab was cut from the crystal at rev-vdW-DF2's lattice (a = 3.172 Å), and is 6.7 Å thick, with its lowest 50% of atoms held. In rev-vdW-DF2's tests of this slab with Cl, CO and an adatom, a finer k-mesh than the energies' moved an energy of adsorption by up to 0.04 eV (2.1%), a wider cell (where the site was the same) by 0.010 eV (0.5%), and more held layers by 0.02 eV (0.8%), where the percentages are of those energies' mean size.", "method": "Plane-wave PAW DFT in our DFT code. rev-vdW-DF2 made the structures and vibrations, from starts that learned potentials proposed, and r²SCAN+rVV10, optB88-vdW and RPBE are single points on those structures. optB88-vdW is close kin to rev-vdW-DF2, so their agreement shows little, and RPBE has no dispersion, so it binds large fragments too weakly. A star marks what is adsorbed. Each fragment is alone in its cell on a clean face, where a film that grows is crowded and rough. Energies are electronic, with no zero-point energy unless they say so. The slab is W64, with its lowest 32 atoms held, in a cell of 1.14 nm² by 22.5 Å, with a dipole correction. Its k-mesh is 3×3 for structures and 3×3 for energies, which are extrapolated from a Gaussian smearing of 0.2 eV. Each energy had a search for lower electronic states. rev-vdW-DF2's also tested for a magnet, and the other methods have spin only where it found one. Wavenumbers are with the slab held still, so by the reduced mass the stretch of a bond to one of its atoms is too low, by up to about half where that atom is much the lighter. Reactants and products are each at their lowest found, and apart, from runs that aren't among those timed here. Atoms count as bonded within 1.22 times the sum of their covalent radii plus 0.1 Å, and hollows of different stacking aren't told apart.", "search": "The learned potential PET-MAD began 18 scans and 40 guesses with the bonds half made, and refined the lowest, which it also tried at 24 other places. Another learned potential climbed from 32 copies of the lowest tops. DFT tried 3 of the lowest paths, and a lower one may exist. Moves between sites and conformers are taken to be faster than the step. One calculator jumped between all these structures, which is the likely cause of any warning on its trajectory's energy.", "known_errors": ["Against 15 barriers of small molecules on Ru, Rh, Ir and NiAl, derived from measurements (three are those of functionals that match molecular beams, one of them RPBE), the mean absolute error was 0.41 eV (46% of the mean size) in rev-vdW-DF2, 0.50 (55%) in r²SCAN+rVV10, 0.35 (39%) in optB88-vdW and 0.16 (18%) in RPBE. On average rev-vdW-DF2 put the 7 from the gas 0.56 eV (77%) too low, the 5 splittings on the surface 0.29 eV (31%) too low and the 3 recombinations 0.28 eV (22%) too high. In rev-vdW-DF2, 29 differences between them of over 0.2 eV (0.87 on average) were 58% off, and 86% had the right sign. So rev-vdW-DF2 missed our pass mark (0.2 eV and 25%, with differences under 50% off and 85% right in sign). RPBE met it. Trends between faces are barely tested. No measured case had a halogen, a precursor or a large ligand, or was on Mo or a silicide.", "A random 162 steps were searched again on PET-MAD alone, about three times as hard and from another seed. In rev-vdW-DF2 its top was over 0.1 eV lower (about 14% of a typical barrier) in 24, and that much higher in 11. Only 10 of the lower ones were converged saddles that lead to the products, and those were at most 0.5 eV lower.", "As a test of the program alone, VASP made r²SCAN+rVV10 single points on the same structures for 1099 steps of smaller fragments without spin. Its barriers differed from our DFT code's by a mean 0.004 eV (0.6% of their mean size), and by at most 0.03."], "outcome": "The top is a saddle that was converged on DFT's forces, with a negative curvature along its mode. DFT relaxations from its two sides gave the structures before and after it. Those could stop at 0.05 eV/Å, so either may be a shelf and no true minimum.", "top_above_the_reactants_eV": {"rev-vdW-DF2": 0.74, "r²SCAN+rVV10": 0.76, "optB88-vdW": 0.77, "RPBE": 0.84, "range": "0.10 eV, 13% of their mean size (0.03 eV without RPBE)"}, "reaction_energy_eV": {"rev-vdW-DF2": -1.15, "r²SCAN+rVV10": -1.38, "optB88-vdW": -1.1, "RPBE": -1.06, "range": "0.32 eV, 27% of their mean size (0.28 eV without RPBE)", "signs": "agree"}, "rates": {"about": "By transition-state theory, at kT/h over the highest in free energy of the top and the two sides, with no tunnelling, diffusion or count of equivalent paths. Where two fragments meet, a constant is per site, and is to be multiplied by both coverages. The adsorbate's atoms vibrate harmonically on a rigid slab, with imaginary modes and those under 50 cm⁻¹ raised to that, which understates the entropy of what is loosely bound.", "°C": [200, 300, 400], "forward": {"rev-vdW-DF2_zero_point_change_to_the_top_eV": -0.17, "rev-vdW-DF2_prefactor_over_the_top_at_300_°C_per_s": "9.2e+12", "log10_rate_constant_per_s": {"rev-vdW-DF2": [6.8, 8.0, 8.8], "r²SCAN+rVV10": [6.6, 7.8, 8.6], "optB88-vdW": [6.6, 7.7, 8.6], "RPBE": [5.8, 7.1, 8.0], "range": [1.0, 0.9, 0.8], "range_without_RPBE": [0.2, 0.3, 0.2]}}, "backward": {"rev-vdW-DF2_zero_point_change_to_the_top_eV": -0.04, "rev-vdW-DF2_prefactor_over_the_top_at_300_°C_per_s": "8.3e+12", "log10_rate_constant_per_s": {"rev-vdW-DF2": [-6.9, -3.4, -0.9], "r²SCAN+rVV10": [-9.6, -5.6, -2.8], "optB88-vdW": [-6.7, -3.2, -0.8], "RPBE": [-7.0, -3.5, -1.0], "range": [2.9, 2.4, 2.0], "range_without_RPBE": [2.9, 2.4, 2.0]}}}, "in_rev-vdW-DF2": {"apart": {"CHNH2*": "C to 3 W; H to 1 W; N to 1 W", "CHNH*": "C to 3 W; N to 3 W", "H*": "H to 3 W"}, "along_the_path": {"before": {"eV_against_the_top_on_the_structures_mesh": -0.75, "parting_N3–H5_Å": 1.02, "bonded": "C to 3 W; H to 1 W; N to 1 W"}, "top": {"eV_against_the_top_on_the_structures_mesh": 0.0, "parting_N3–H5_Å": 1.4, "bonded": "C to 3 W; N to 2 W; H to 1 W"}, "after": {"eV_against_the_top_on_the_structures_mesh": -1.82, "parting_N3–H5_Å": 3.07, "bonded": "C to 3 W; N to 2 W; H to 3 W"}}, "at_the_top": {"bonds_to_the_slab_Å": {"C1–W(s)": [2.14, 2.41, 2.42], "N3–W(s)": [2.13, 2.34], "H5–W(s)": [1.86]}, "own_bonds_Å": {"C1–H2": 1.1, "C1–N3": 1.45, "N3–H4": 1.03}, "bader_charge_e": -0.96, "bader_charges_e": {"C1": -0.35, "H2": 0.05, "N3": -1.08, "H4": 0.4, "H5": 0.03}, "work_function_eV": {"clean": 5.02, "with_it": 4.5}, "d_band_centre_of_the_bonded_atoms_when_clean_eV": 0.0, "largest_move_of_a_slab_atom_Å": 0.09, "wavenumbers_cm-1": "1246i 214 254 279 479 507 568 668 827 946 1099 1232 1596 2947 3327", "structure_Å": "C1 0.00 0.00 1.59; H2 -0.48 0.41 2.49; N3 0.50 -1.35 1.77; H4 0.30 -1.84 2.65; H5 1.89 -1.39 1.88; W(s) -0.73 -1.74 0.07; W(s) -1.64 0.83 0.03; W(s) 1.14 0.93 0.03; W(s) 2.05 -1.78 0.07"}}, "run_times": ["a search for a fragment's poses with the learned potential PET-MAD (69 atoms): 111 s on 16 vCPUs (AMD EPYC).", "a search for a step's saddles with the learned potential PET-MAD (69 atoms): 1,160 s on 16 vCPUs (Intel Xeon).", "rev-vdW-DF2 search for a saddle and its ends in our DFT code, with the learned potential PET-MAD choosing the steps (69 atoms): 1,057 s on 16 vCPUs (AMD EPYC).", "rev-vdW-DF2 relaxation of a slab in our DFT code (64 atoms): 78 s on 16 vCPUs (Intel Xeon).", "rev-vdW-DF2 single point on a slab in our DFT code, with a search for lower electronic states, 3 runs (64 to 69 atoms): 35 to 337 s each on 16 vCPUs (AMD EPYC).", "r²SCAN+rVV10 single point on a slab in our DFT code, with a search for lower electronic states, 2 runs (64 to 69 atoms): 132 to 196 s each on 16 vCPUs (AMD EPYC, Intel Xeon).", "optB88-vdW single point on a slab in our DFT code, with a search for lower electronic states, 2 runs (64 to 69 atoms): 43 to 75 s each on 16 vCPUs (AMD EPYC).", "RPBE single point on a slab in our DFT code, with a search for lower electronic states, 2 runs (64 to 69 atoms): 35 to 36 s each on 16 vCPUs (AMD EPYC).", "searches for saddles and their ends with a learned potential, and not DFT (69 atoms): 16 s on one shared H100.", "rev-vdW-DF2 force constants of an adsorbate by finite differences in our DFT code (69 atoms): 904 s on 16 vCPUs (AMD EPYC)."]}